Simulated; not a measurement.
{"formula": "C6H18Mn2O16", "space_group": "P-1", "property": "magnetic ordering temperature, exchange couplings and magnons", "method": {"name": "r²SCAN+U+rVV10 (U = 1.7 eV on Mn) fit to collinear orders' energies, with a classical Monte Carlo", "program": "The DFT code and UppASD 6.0.2", "known_error": "On oxides and fluorides with a U it was mostly too low, and came within a quarter of the measured ordering temperature for 7 of 9 in our first test but only 1 of 11 in a second, where it gave 0.1 to 2 times the measured one, and it was far too high for a ferromagnetic iodide."}, "notes": ["These values belong to the calculated collinear order, which may well not be the real one, and another order would have others.", "The couplings are from the energies of collinear orders, with the relaxed crystal held. 18 runs were made, in cells of up to 84 atoms. The k-meshes have 12 to 36 points.", "The model leaves out anisotropy, which can hold a collinear order against a small gain.", "The Curie–Weiss temperature is much rougher than an ordering temperature, and can have the wrong sign where couplings compete.", "A coupling's neighbours are the number of such pairs that an atom of its first site has, on average.", "With the same couplings, quantum spins S would have mean-field and Curie–Weiss temperatures (S + 1)/S times as large as these classical ones.", "With a U the couplings and magnons may still be too strong. Classical spins order too low, which can hide that in the temperature.", "The remaining notes are on the crystal's structure and ground state.", "In our tests on oxides of divalent Mn or Ni, the gap in r²SCAN with a U was mostly too narrow, by up to 1.8 eV.", "r²SCAN+U+rVV10 can choose the wrong magnetic order, or give one to a crystal that really has none."], "caution": "Some of these results are doubtful; see the notes after them.", "structure": {"cell": {"a": 6.147, "b": 7.907, "c": 8.022, "alpha": 108.86, "beta": 96.23, "gamma": 96.41}, "sites": [["Mn", "2i", 0.1946, 0.2394, 0.3018], ["H", "2i", 0.0529, 0.0575, 0.6806], ["H", "2i", 0.0153, 0.4087, 0.6224], ["H", "2i", 0.1575, 0.8725, 0.2562], ["H", "2i", 0.1776, 0.7438, 0.9143], ["H", "2i", 0.2049, 0.9393, 0.9029], ["H", "2i", 0.2214, 0.3166, 0.652], ["H", "2i", 0.3526, 0.7662, 0.6823], ["H", "2i", 0.3828, 0.6544, 0.4882], ["H", "2i", 0.4383, 0.5558, 0.8368], ["C", "2i", 0.2658, 0.5521, 0.1459], ["C", "2i", 0.3386, 0.2558, 0.9462], ["C", "2i", 0.4432, 0.452, 0.055], ["O", "2i", 0.1069, 0.9808, 0.3315], ["O", "2i", 0.1516, 0.3767, 0.5745], ["O", "2i", 0.1597, 0.8091, 0.8291], ["O", "2i", 0.1877, 0.6671, 0.0921], ["O", "2i", 0.207, 0.5103, 0.2773], ["O", "2i", 0.2805, 0.1548, 0.0341], ["O", "2i", 0.3149, 0.2035, 0.7802], ["O", "2i", 0.4618, 0.741, 0.6001]], "relaxed_in": "r²SCAN+U+rVV10 (U = 1.7 eV on Mn)", "starting_structure": "a measured one from the Crystallography Open Database"}, "values": {"curie_temperature_K": null, "mean_field_temperature_K": null, "curie_weiss_temperature_K": 0.21, "model_keeps_the_order": false, "magnon_bandwidth_meV": null, "mean_spins_with_what_they_induce_μB": {"Mn": 5.0}, "chief_couplings": [{"pair": "Mn–Mn", "distance_Å": 5.16, "neighbours": 1, "J_meV": 0.01}, {"pair": "Mn–Mn", "distance_Å": 5.21, "neighbours": 1, "J_meV": -0.03}, {"pair": "Mn–Mn", "distance_Å": 5.31, "neighbours": 1, "J_meV": -0.01}, {"pair": "Mn–Mn", "distance_Å": 6.13, "neighbours": 1, "J_meV": 0.02}, {"pair": "Mn–Mn", "distance_Å": 6.15, "neighbours": 2, "J_meV": 0.04}, {"pair": "Mn–Mn", "distance_Å": 6.85, "neighbours": 1, "J_meV": -0.01}]}, "ground_state": {"method": "r²SCAN+U+rVV10", "program": "dft", "energy_above_hull_meV_per_atom": 49, "magnetic_order": "ferromagnetic", "kind_of_order_is_decided_in_this_method": false}, "notes_on_the_results": {"notes": ["They are fitted to E = −Σ J e·e over pairs of unit vectors, so a positive J favours parallel spins. There are 7 couplings, out to 6.9 Å, which take in those of longer bonds. Of the couplings, 1 is too small to tell from none, and taken as none. The fit misses the energies by 0.00 meV per spin, where those energies span 0.11 meV per spin.", "All of one atom's couplings add up to: Mn +0.06 meV.", "Cooled in UppASD, the model ends in another collinear order, 0.03 meV per spin below this order. That gain is 51.9% of the cooled state's energy. In that state the Mn–Mn pairs at 5.21 Å that are parallel in this order have a mean cosine of −1.00, and the Mn–Mn pairs at 5.31 Å that are parallel in this order have a mean cosine of −1.00.", "In a classical Monte Carlo (UppASD) the cooled state orders at 0.24 K, against 0.45 K in mean field. Since that state isn't the collinear order that was calculated, neither of its temperatures is given as a value.", "The remaining notes are on the crystal's structure and ground state.", "The magnetic order is undecided, since the lowest states are too close to rank with confidence.", "The gap depends on the order: in r²SCAN+U+rVV10 and on the same k-points, another state, with opposed spins and no net moment, has a gap that is 0.06 eV wider."]}, "run_times": {"this_property": ["r²SCAN+U+rVV10 single point, 18 runs (spin-polarised): from 11 s (42 atoms, 36 k-points) to 23 s (84 atoms, 18 k-points) on 16 vCPUs (AMD EPYC), summing to 5.3 min.", "UppASD, classical Heisenberg Monte Carlo temperature scan with the model's ground state (2 spins and 7 couplings per cell, supercells of some thousands of spins): 40 s on 16 vCPUs (AMD EPYC).", "Together these used 96 vCPU-minutes."]}}